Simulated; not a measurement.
{"title": "Electromigration: the electrons' wind on dissolved Ge as it jumps into a vacancy of Ru", "method": "Plane-wave PAW DFT, at 570 eV with a Fermi–Dirac smearing of 0.1 eV and no spin–orbit coupling, in a cell of 72 sites at the cold lattice. r²SCAN relaxed this named jump's ends, from shaken starts, and its path, by a nudged elastic band of five images, and searched its start and top for lower electronic states. Other routes through the crystal weren't searched here. On a spline through that band, and with no further relaxation, 9 images (half of them by symmetry) gave self-consistent Hamiltonians on 6×6×6 k-points, which the program projected on s, p and d orbitals on 2×2×2. The highest energy is that of a parabola through the top three. The wind is from our own script, and not from that program. It sets each Hamiltonian into the infinite crystal, solves for the scattered waves at the Fermi level (broadened by 0.06 eV) to all orders, fills them as a current would with one relaxation time for all, and sums their work on the atom and its yielding neighbours. Between images it interpolates the Hamiltonians by a cubic, and takes more points of that wherever the force peaks. PBEsol, RPBE and LAK take the same path, scaled to each one's own volume of the crystal, and start from the same spin state. This is a jump in the bulk, whereas atoms in a thin line mostly move along its boundaries and faces. LAK's energies aren't given.", "our tests": "From cells of 64 sites to ones of 108 or 125, r²SCAN's K changed by 1 to 11% for the own atoms of Al, Cu and Mo, by 9 µΩ·cm (over half of a value near zero) for Rh's, and by 40% for Ni in NiAl. From about 100 sites to twice as many, it changed by 7% for that jump and by 4% for one of Al in CuAl2. Twice as many images changed it by 2% or less for Mn in Cu and Nb in Al3Nb, by 3 and 12 µΩ·cm (17% and nearly all, of values near zero) for Ir in IrAl and Rh in RhSi, and by 6 to 48% for Co in Cu, Rh, Ir, W and Co2Si, whose electronic state seems to switch on the way. A band of 11 images changed it by at most 5% in five crooked jumps, and twice the broadening raised Mo's by 11%. On unrelaxed jumps in PBEsol, a rough second route through the program's own linear response gave the force at the top within about 15% in Cu and Al and 35% in Mo. The single relaxation time is untested, and matters most where electrons and holes nearly cancel.", "lab check": "This method missed its lab check. Against 14 firmly measured effective charges times resistivities, nearly all in noble or simple metals, the main method had the wrong sign in 1 (sodium, whose cold cell distorted), and erred by a factor of 1.7 on average, with a wrong sign counted as tenfold. Against 14 less certain ones it had the wrong sign in 4, and the factor was 3.3. In transition metals its sign was wrong in 3 of 4. Most measurements include the direct force, and laboratories differ severalfold. We found none for Ru, Mo, Rh, Ir, W or a compound.", "host": {"formula": "Ru", "structure": "hcp", "space group": "P6_3/mmc (194)", "a, b and c in r²SCAN, Å": [2.705, 2.705, 4.264]}, "jump": {"sites": "from the Ru site to another", "length, Å": 2.7, "in units of a, b and c": [1.0, 1.0, 0.0], "its path, in r²SCAN": "With its copies this jump leads only within layers."}, "result": {"about": "K is the current's work over the whole jump, divided by the jump's length, the charge e and the current density. It's negative where the atom is pushed along the electrons' flow, towards the anode, and K over the metal's resistivity is the wind's part of this jump's effective charge Z*. The field's direct force isn't in it. An element's measured Z* combines all the jumps that carry it through the crystal, and a solute's also has the flow of vacancies around it.", "the wind's coefficient K, in µΩ·cm, for a current along the jump": {"r²SCAN": 86, "PBEsol": 85, "RPBE": 87, "LAK": 87}, "K with the Fermi level 0.05 eV lower and higher, in r²SCAN": [86, 85], "direction": "As calculated, with the current along the jump, the wind pushes it against the electrons' flow in each method, and their range is 2% of their mean. K's real sign may be the opposite, since this method often had the wrong sign against the few, uncertain measurements in transition metals.", "the size of its mean force at 10 MA/cm², in r²SCAN, eV/µm": 0.086, "the highest energy over the start, with no current, eV": {"r²SCAN": 0.54, "PBEsol": 0.57, "RPBE": 0.47}, "rates": {"about": "The common logarithm of (kT/h) exp(−E/kT), per second, for this jump once the vacancy is there, with the highest energy as E. The prefactor is assumed, so it may be a power of ten or two off. In our tests, larger cells changed such barriers by up to 7%, or by up to about 2.5 powers of ten at 105 °C.", "105 °C": {"r²SCAN": 5.7, "PBEsol": 5.3, "RPBE": 6.6}, "400 °C": {"r²SCAN": 9.1, "PBEsol": 8.9, "RPBE": 9.6}}}, "along the path, in r²SCAN": {"the atom's progress along the jump at each image, Å": [0.06, 0.37, 0.69, 1.02, 1.35, 1.69, 2.02, 2.34, 2.65], "energy at each image, eV": [0.0, 0.12, 0.34, 0.49, 0.54, 0.49, 0.34, 0.12, 0.0], "K in each stretch between images, µΩ·cm": [168, 98, 52, 44, 44, 52, 99, 168], "its nearest atoms in r²SCAN, Å": {"at the start": ["2 Ru at 2.64", "2 Ru at 2.66", "1 Ru at 2.67", "2 Ru at 2.69", "1 Ru at 2.72", "1 Ru at 2.73", "1 Ru at 2.77", "1 Ru at 2.81"], "at the top": ["1 Ru at 2.35", "2 Ru at 2.42", "1 Ru at 2.52"]}, "the whole defect's resistivity, µΩ·cm per at.%": {"by our script, with Ziman's formula, along the jump": {"at the start": 11.2, "at the middle image": 11.3}, "at the start, as a mean over directions": {"by that formula": 12.0, "by the program's own solver, in r²SCAN": 11.9}}}, "series": ["The electrons' wind on dissolved Ge in conductors for wiring", "The electrons' wind on atoms that jump 2.70 Å into a vacancy of Ru"], "structures, in r²SCAN": {"crystal": {"primitive vectors, Å": [[2.7045, 0.0, 0.0], [-1.3523, 2.3422, 0.0], [0.0, 0.0, 4.2635]], "atoms, Å": ["Ru 0 1.5615 1.0659", "Ru 1.3523 0.7807 3.1976"], "supercell, in primitive vectors": [[2, 4, 0], [-4, -2, 0], [0, 0, 3]]}, "the jump's two sites, Å": [[0.0, 1.5615, 1.0659], [1.3523, 3.9036, 1.0659]], "the atom and its nearest at the start, from its first site": ["Ge 0.007 0.065 0", "Ru 0.018 1.585 2.16", "Ru 0.018 1.585 -2.16", "Ru 1.35 -0.76 2.136", "Ru 1.35 -0.761 -2.137", "Ru -1.361 2.353 0", "Ru -1.352 -0.793 -2.156", "Ru -1.353 -0.793 2.156", "Ru -2.716 0.01 0.001", "Ru 2.734 0.012 0", "Ru 1.347 -2.363 0", "Ru -1.365 -2.391 0", "Ru 2.677 1.584 2.126", "Ru 2.678 1.583 -2.127", "Ru -2.711 1.559 2.137", "Ru -2.711 1.557 -2.137", "Ru -0.002 -3.121 2.13", "Ru -0.002 -3.121 -2.13", "Ru -0.001 0.005 4.255", "Ru -0.001 0.005 -4.254"], "the atom and its nearest at the top, from its first site": ["Ge 0.804 1.108 0", "Ru 2.835 -0.076 0", "Ru -0.02 1.573 -2.229", "Ru -0.02 1.573 2.229", "Ru -1.382 2.361 0", "Ru 2.679 1.575 2.126", "Ru 2.68 1.575 -2.126", "Ru 1.328 -0.766 2.124", "Ru 1.328 -0.767 -2.125", "Ru 4.074 2.351 0", "Ru 1.354 -2.359 0", "Ru 1.371 3.882 2.132", "Ru 1.372 3.882 -2.131", "Ru -1.326 -0.789 -2.132", "Ru -1.326 -0.789 2.132", "Ru 0.024 4.669 -0.001", "Ru -2.68 -0.013 0", "Ru 2.733 4.701 0", "Ru -1.351 -2.375 0"]}, "run_times": ["r²SCAN relaxation of the perfect crystal (2 atoms): 9 s on 8 vCPUs (AMD EPYC).", "r²SCAN relaxations and nudged elastic band in the DFT code (71 atoms): 4,103 s on 16 vCPUs (AMD EPYC).", "r²SCAN single points along a jump, with their models in local orbitals, in the DFT code (71 atoms): 1,648 s on 16 vCPUs (AMD EPYC 9R45).", "PBEsol stresses of the perfect crystal, for its volume, in the DFT code (2 atoms): 14 s on 8 vCPUs (AMD EPYC).", "PBEsol single points along a jump, with their models in local orbitals, in the DFT code (71 atoms): 1,879 s on 16 vCPUs (AMD EPYC).", "RPBE stresses of the perfect crystal, for its volume, in the DFT code (2 atoms): 15 s on 8 vCPUs (AMD EPYC).", "RPBE single points along a jump, with their models in local orbitals, in the DFT code (71 atoms): 2,660 s on 16 vCPUs (Intel Xeon 6975P-C).", "LAK stresses of the perfect crystal, for its volume, in the DFT code (2 atoms): 19 s on 8 vCPUs (AMD EPYC).", "LAK single points along a jump, with their models in local orbitals, in the DFT code (71 atoms): 3,898 s on 16 vCPUs (Intel Xeon).", "r²SCAN residual resistivity in the DFT code (71 atoms): 857 s on 16 vCPUs (AMD EPYC 9755)."]}